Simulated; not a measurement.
{"formula": "NbON", "space_group": "P1", "property": "effective masses", "method": {"name": "r²SCAN without spin–orbit coupling or phonons, as the bare bands' conductivity masses, averaged over each edge's carriers at 300 K", "program": "The DFT code and BoltzTraP2 26.3.1", "known_error": "In our tests against HSE06 with spin–orbit coupling, r²SCAN's mean masses were 8% off for the electrons of 12 semiconductors and 13% off for the holes of nine, which were mostly too light."}, "notes": ["A carrier's mass is the harmonic mean over directions.", "The distance to the next band is the least at one k-point, among the states within 0.1 eV of the edge.", "Coordinates of k are in the reciprocal axes of the conventional cell.", "The remaining notes are on the crystal's structure and ground state.", "The gap in r²SCAN is typically 20 to 30% too narrow, by our tests."], "structure": {"cell": {"a": 4.985, "b": 5.209, "c": 10.093, "alpha": 89.81, "beta": 89.99, "gamma": 80.16}, "sites": [["Nb", "1a", 0, 0, 0], ["Nb", "1a", 0.0003, 0.5061, 0.703], ["Nb", "1a", 0.4097, 0.4407, 0.952], ["Nb", "1a", 0.4122, 0.9421, 0.7508], ["Nb", "1a", 0.4166, 0.4317, 0.451], ["Nb", "1a", 0.423, 0.95, 0.2552], ["Nb", "1a", 0.9875, 0.0108, 0.5025], ["Nb", "1a", 0.9906, 0.4995, 0.1972], ["O", "1a", 0.1469, 0.7506, 0.3521], ["O", "1a", 0.6367, 0.574, 0.3148], ["O", "1a", 0.6433, 0.0717, 0.8874], ["O", "1a", 0.644, 0.5725, 0.8162], ["O", "1a", 0.7626, 0.3681, 0.0662], ["O", "1a", 0.7632, 0.3711, 0.5695], ["O", "1a", 0.7638, 0.8701, 0.1359], ["O", "1a", 0.7644, 0.8738, 0.6396], ["N", "1a", 0.1419, 0.2549, 0.3485], ["N", "1a", 0.1487, 0.2478, 0.8497], ["N", "1a", 0.1497, 0.7478, 0.8524], ["N", "1a", 0.2529, 0.6927, 0.098], ["N", "1a", 0.2565, 0.6999, 0.5944], ["N", "1a", 0.2585, 0.1962, 0.1034], ["N", "1a", 0.2581, 0.2001, 0.6057], ["N", "1a", 0.6458, 0.0719, 0.3871]], "relaxed_in": "r²SCAN", "starting_structure": "a calculated one from the Materials Project"}, "values": {"electron_mass_mₑ": 1.9, "electron_masses_by_direction_mₑ": {"at 18° from a": 1.4, "at 27° from [1−1−1]": 2.0, "at 17° from [01−1]": 2.4}, "electron_density_of_states_mass_mₑ": 1.9, "effective_density_of_conduction_states_at_300_K_per_cm3": 6.7e+19, "conduction_bottom_at": "zone-boundary point k = (0.5, 0, 0)", "distance_to_the_next_conduction_band_eV": 0.1, "hole_mass_mₑ": 1.8, "hole_masses_by_direction_mₑ": {"at 2° from the normal to the bc plane": 0.76, "at 2° from b": 3.6, "along c": 26}, "hole_density_of_states_mass_mₑ": 3.4, "effective_density_of_valence_states_at_300_K_per_cm3": 1.6e+20, "valence_top_at": "zone-boundary point k = (0, 0, 0.5)", "distance_to_the_next_valence_band_eV": 0.09}, "ground_state": {"method": "r²SCAN", "program": "dft", "energy_above_hull_meV_per_atom": 25, "magnetic_order": "none"}, "notes_on_the_results": {"notes": ["The remaining notes are on the crystal's structure and ground state.", "The crystal lies 25 meV per atom above another structure of this formula, a measured one (COD 1525453) in space group P2_1/c."]}, "run_times": {"this_property": ["r²SCAN single point with band energies, 5 runs (24 atoms, 40 k-points): from 20 s (bands at 99 k-points) to 43 s (bands at 320 k-points) on 16 vCPUs (AMD EPYC), summing to 2.9 min.", "r²SCAN single point with band energies (24 atoms, 40 k-points, bands at 1 k-point): 27 s on 4 vCPUs (AMD EPYC).", "BoltzTraP2, band interpolation and Boltzmann transport (24 atoms, 7 bands, 627 irreducible k-points): 10 s on 4 vCPUs (AMD EPYC).", "Together these used 49 vCPU-minutes."]}}